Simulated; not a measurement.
{"formula": "Na2Re3S6", "space_group": "C2/c", "property": "electric field gradients and quadrupole couplings", "method": {"name": "r²SCAN", "program": "dft", "known_error": "In our tests on 74 crystals, 83 quadrupole couplings of various elements lay typically 10% from the measured ones, and within 25% four times in five, though small ones can be far off."}, "notes": ["The gradients are for atoms at rest. Vzz is the tensor's principal value of largest size. A coupling is the size of eQVzz/h, for the isotope's tabulated quadrupole moment Q (Stone, IAEA, INDC(NDS)-0833, 2021). A site's number counts its element's sites in the structure's order. The gradients are calculated with harder PAW data than usual, which can change the gradients at elements other than Re by about a tenth.", "Spin–orbit coupling is left out, which can move the gradients at and beside Re. In our tests it moved some heavy elements' by next to nothing, and Bi's in Bi₂Se₃ by over half.", "The remaining notes are on the crystal's structure and ground state.", "The gap in r²SCAN is typically 20 to 30% too narrow, by our tests."], "caution": "Some of these results are doubtful; see the notes after them.", "structure": {"cell": {"a": 15.911, "b": 9.674, "c": 11.563, "beta": 93.12}, "sites": [["Na", "4e", 0, 0.089, 0.25], ["Na", "4e", 0, 0.7163, 0.25], ["Na", "8f", 0.1262, 0.2634, 0.0037], ["Re", "8f", 0.1566, 0.3562, 0.468], ["Re", "8f", 0.2024, 0.1075, 0.4118], ["Re", "8f", 0.2021, 0.1798, 0.6299], ["S", "8f", 0.0331, 0.499, 0.4237], ["S", "8f", 0.0727, 0.1553, 0.5081], ["S", "8f", 0.1345, 0.0891, 0.8021], ["S", "8f", 0.1625, 0.2799, 0.2694], ["S", "8f", 0.1628, 0.4129, 0.6695], ["S", "8f", 0.2523, 0.4554, 0.9316]], "relaxed_in": "r²SCAN", "starting_structure": "a measured one from the Crystallography Open Database"}, "values": {"sites": {"Na1": {"Vzz_1e21_V_per_m2": 1.26, "asymmetry": 0.84, "isotope": "23Na", "quadrupole_coupling_size_MHz": 3.18, "highest_NQR_line_MHz": 1.77}, "Na2": {"Vzz_1e21_V_per_m2": 0.56, "asymmetry": 0.36, "isotope": "23Na", "quadrupole_coupling_size_MHz": 1.4, "highest_NQR_line_MHz": 0.717}, "Na3": {"Vzz_1e21_V_per_m2": 0.73, "asymmetry": 0.56, "isotope": "23Na", "quadrupole_coupling_size_MHz": 1.85, "highest_NQR_line_MHz": 0.97}, "Re1": {"Vzz_1e21_V_per_m2": -12.8, "asymmetry": 0.58, "Vzz_axis": "towards a neighbouring S", "isotope": "187Re", "quadrupole_coupling_size_MHz": 601, "highest_NQR_line_MHz": 170}, "Re2": {"Vzz_1e21_V_per_m2": 8.64, "asymmetry": 0.95, "Vzz_axis": "towards a neighbouring S", "isotope": "187Re", "quadrupole_coupling_size_MHz": 405, "highest_NQR_line_MHz": 108}, "Re3": {"Vzz_1e21_V_per_m2": 11.9, "asymmetry": 0.96, "Vzz_axis": "towards a neighbouring S", "isotope": "187Re", "quadrupole_coupling_size_MHz": 560, "highest_NQR_line_MHz": 149}, "S1": {"Vzz_1e21_V_per_m2": 24.1, "asymmetry": 0.59, "isotope": "33S", "quadrupole_coupling_size_MHz": 40.4, "highest_NQR_line_MHz": 21.4}, "S2": {"Vzz_1e21_V_per_m2": 2.01, "asymmetry": 0.09, "isotope": "33S", "quadrupole_coupling_size_MHz": 3.37, "highest_NQR_line_MHz": 1.69}, "S3": {"Vzz_1e21_V_per_m2": -9.96, "asymmetry": 0.98, "isotope": "33S", "quadrupole_coupling_size_MHz": 16.7, "highest_NQR_line_MHz": 9.61}, "S4": {"Vzz_1e21_V_per_m2": 1.59, "asymmetry": 0.46, "isotope": "33S", "quadrupole_coupling_size_MHz": 2.68, "highest_NQR_line_MHz": 1.38}, "S5": {"Vzz_1e21_V_per_m2": 0.76, "asymmetry": 0.93, "isotope": "33S", "quadrupole_coupling_size_MHz": 1.28, "highest_NQR_line_MHz": 0.728}, "S6": {"Vzz_1e21_V_per_m2": 1.62, "asymmetry": 0.14, "isotope": "33S", "quadrupole_coupling_size_MHz": 2.72, "highest_NQR_line_MHz": 1.36}}}, "ground_state": {"method": "r²SCAN", "program": "dft", "energy_above_hull_meV_per_atom": 0, "magnetic_order": "none"}, "notes_on_the_results": {"notes": ["By Löwdin's projections, Re1's d orbitals hold 5.83 electrons, and dxy + dx²−y² − (dxz + dyz)/2 − dz² is −0.03, with z along the axis of Vzz; Re2's d orbitals hold 5.82 electrons, and dxy + dx²−y² − (dxz + dyz)/2 − dz² is +0.03, with z along the axis of Vzz; Re3's d orbitals hold 5.80 electrons, and dxy + dx²−y² − (dxz + dyz)/2 − dz² is +0.04, with z along the axis of Vzz. These counts move charge from anions to cations, so they compare only between sites with like neighbours, and to about 0.03 electron. A positive imbalance makes Vzz more positive, but uneven p orbitals, which aren't counted, often outweigh it.", "Where the asymmetry is near 1, Vzz's sign and axis say little."]}, "run_times": {"this_property": ["r²SCAN single point with electric field gradients (44 atoms, 48 k-points, 800 eV cutoff): 96 s on 16 vCPUs (AMD EPYC).", "r²SCAN single point (44 atoms, 48 k-points): 50 s on 16 vCPUs (AMD EPYC).", "Together these used 39 vCPU-minutes."]}}